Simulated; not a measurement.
{"formula": "AgZn2Ga8", "space_group": "P-1", "property": "Bader charges", "method": {"name": "r²SCAN, with Bader's analysis of the density", "program": "our DFT code", "known_error": "In our tests on over 100 crystals, our DFT code's and VASP's mean charges of an element differed by 0.01 e in the median, and by about 0.3 e at most, in perchlorates, where our DFT code's match a calculation with all the electrons."}, "notes": ["Sites are numbered by element in the order of the structure's list, and are given only where an element's atoms differ by 0.05 e or more.", "A Bader charge is not an oxidation state: in a salt it's usually smaller, and in an alloy it also counts how the atoms share the space.", "Our own script averages the atoms' charges, and gives any maximum of the density on a bond between two like atoms of a non-metal or metalloid to those atoms.", "Electrons between the atoms, as in an electride, count as an atom's unless the density has a maximum there."], "caution": "The crystal's structure or ground state is in some doubt; see the notes after the results.", "values": {"mean_charges_e": {"Ag": -0.3, "Zn": 0.03, "Ga": 0.03}, "charges_of_unlike_sites_e": {"Ga1": 0.04, "Ga2": 0.03, "Ga3": -0.01, "Ga4": 0.06}, "mean_basin_volumes_Å3": {"Ag": 18.8, "Zn": 15.4, "Ga": 18.0}}, "structure": {"cell": {"a": 4.115, "b": 6.203, "c": 8.334, "alpha": 108.34, "beta": 96.01, "gamma": 102.86}, "sites": [["Ag", "1a", 0, 0, 0], ["Zn", "2i", 0.3002, 0.1565, 0.5189], ["Ga", "2i", 0.0722, 0.7374, 0.2277], ["Ga", "2i", 0.3003, 0.4095, 0.3208], ["Ga", "2i", 0.2968, 0.9062, 0.7205], ["Ga", "2i", 0.395, 0.6722, 0.9566]], "relaxed_in": "r²SCAN", "starting_structure": "a calculated one from the Alexandria database"}, "ground_state": {"method": "r²SCAN", "program": "our DFT code", "energy_above_hull_meV_per_atom": 99, "magnetic_order": "none"}, "notes_on_the_results": {"notes": ["The remaining notes are on the crystal's structure and ground state.", "The crystal's relaxation moved far from the starting structure.", "Started from a learned potential's guess instead, DFT relaxes the crystal into another form, with space group P-1 and 18.10 Å³ per atom, which is 10 meV per atom lower, and which the energy above the hull doesn't count."]}, "run_times": {"this_property": ["Our DFT code, r²SCAN single point with Bader charges (11 atoms, 480 k-points): 30 s on 16 vCPUs (AMD EPYC)."]}}